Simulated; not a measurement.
{"formula": "Sr2CdUO6", "space_group": "P2_1/c", "property": "dielectric response", "method": {"name": "r²SCAN perturbation theory, at 0 K", "program": "dft", "known_error": "In our tests against measurements, in r²SCAN, electronic permittivities under 5, in transition metals' compounds, were typically 10% off (4 crystals), and static ones under 20 were 4% off (85, mostly measured at room temperature), but no tested crystal had Pa or a heavier actinide."}, "notes": ["The indices and the reflectance, at normal incidence, hold well below the gap and above the vibrations, and the polarisability is by Clausius and Mossotti's relation. A single permittivity is a mean over directions, and the single index and the reflectance follow from the mean electronic permittivity. The principal indices are listed lowest first, and the birefringence is their spread.", "Tensors have x along a and y in the plane of a and b, and a Born tensor is that of the atom at its site's listed position, with a row for each direction of the field. An element's sites are numbered in the structure's order.", "The listed frequencies are harmonic, at Γ and transverse, with each degenerate set given once. Stability away from Γ wasn't calculated.", "The values leave out spin–orbit coupling.", "The remaining notes are on the crystal's structure and ground state.", "Where empty 5f levels set the gap, that in r²SCAN can be far narrower than a hybrid functional's, and we haven't tested it against measurement.", "With spin–orbit coupling a gap in r²SCAN is usually too narrow, so it needn't be nearer the real one than the gap without."], "values": {"static_permittivity": 14.9, "electronic_permittivity": 4.18, "ionic_permittivity": 10.7, "refractive_index": 2.04, "principal_refractive_indices": [2.032, 2.047, 2.056], "birefringence": 0.024, "reflectance_below_the_gap": 0.118, "electronic_polarisability_Å3_per_formula_unit": 18.4, "static_permittivity_tensor": [[14.0, 0, -0.2], [0, 13.8, 0], [-0.2, 0, 17.1]], "electronic_permittivity_tensor": [[4.21, 0, 0.04], [0, 4.19, 0], [0.04, 0, 4.15]], "born_charges_e": [{"site": "Sr", "mean": 2.5, "tensor": [[2.56, 0.12, 0.13], [0.2, 2.51, 0.04], [-0.07, 0.17, 2.42]]}, {"site": "Cd", "mean": 2.85, "tensor": [[2.79, 0.24, -0.34], [-0.23, 2.92, 0.04], [0.36, 0.14, 2.83]]}, {"site": "U", "mean": 5.43, "tensor": [[5.49, 0.26, 0.41], [-0.08, 5.36, -0.16], [-0.23, -0.18, 5.45]]}, {"site": "O1", "mean": -2.2, "tensor": [[-2.87, 0.99, -0.29], [1.05, -2.24, 0.21], [-0.27, 0.1, -1.51]]}, {"site": "O2", "mean": -2.22, "tensor": [[-2.17, -1.07, -0.33], [-1.0, -2.99, -0.51], [-0.29, -0.41, -1.5]]}, {"site": "O3", "mean": -2.21, "tensor": [[-1.67, 0.05, 0.45], [0.12, -1.42, 0.3], [0.57, 0.27, -3.55]]}], "infrared_active_frequencies_cm-1": [65, 78, 98, 101, 105, 114, 120, 136, 139, 143, 149, 152, 163, 181, 185, 216, 236, 239, 241, 276, 283, 297, 319, 332, 340, 350, 358, 513, 514, 522, 537, 538, 560], "permittivity_that_each_adds": [0.16, 0.86, 0.11, 0.03, 0.0, 0.03, 1.04, 0.4, 0.15, 0.44, 1.2, 1.25, 0.72, 0.08, 0.17, 0.01, 0.02, 0.11, 0.11, 0.56, 0.09, 0.09, 0.39, 0.61, 0.03, 0.03, 0.08, 0.29, 0.64, 0.62, 0.06, 0.36, 0.0], "other_optical_frequencies_cm-1": [100, 107, 108, 114, 123, 146, 158, 181, 185, 208, 236, 258, 300, 312, 335, 352, 353, 361, 377, 385, 418, 589, 708, 718], "highest_polar_longitudinal_frequency_cm-1": 662}, "structure": {"cell": {"a": 5.902, "b": 6.06, "c": 10.219, "beta": 124.8}, "sites": [["Sr", "4e", 0.2344, 0.0493, 0.7476], ["Cd", "2a", 0, 0, 0], ["U", "2d", 0.5, 0, 0.5], ["O", "4e", 0.1677, 0.19, 0.4526], ["O", "4e", 0.2547, 0.7191, 0.4424], ["O", "4e", 0.3637, 0.0391, 0.2633]], "relaxed_in": "r²SCAN", "starting_structure": "a calculated one from the Materials Project"}, "ground_state": {"method": "r²SCAN", "program": "dft", "energy_above_hull_meV_per_atom": 2, "magnetic_order": "none"}, "notes_on_the_results": {"notes": ["Of the 10.7 that the ions add to the mean permittivity, 1.25 comes from the vibration at 152 cm⁻¹ (kinetic energy 60% Cd, 16% U and 15% O), 1.20 from that at 149 cm⁻¹ (59% Cd, 27% U and 12% O) and 1.04 from that at 120 cm⁻¹ (62% Sr, 13% Cd, 13% U and 12% O). The lowest vibration that adds 0.1 or more is at 65 cm⁻¹ (48% U, 31% Sr and 17% O), and adds 0.16. The polar vibrations' mean frequency, weighted by what each adds and taken over inverse squares, is 148 cm⁻¹.", "The lowest optical vibration's kinetic energy is 48% U, 31% Sr and 17% O, and the highest one's 100% O.", "The structure's symmetry forbids piezoelectricity."]}, "run_times": {"this_property": ["r²SCAN DFPT Γ-point phonons, permittivity and Born charges with their ground state (20 atoms, 60 k-points, 96-point k-mesh for the field's response in a reduced basis): 16 min on 16 vCPUs (AMD EPYC)."]}}